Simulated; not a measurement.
{"formula": "Fe5Al8", "space_group": "I-43m", "property": "relaxed structure and formation energy", "method": {"name": "r²SCAN", "program": "dft", "known_error": "On magnetic metals in our tests, it missed measured formation enthalpies by 0.08 eV per atom and volumes by 2% on average."}, "notes": ["A learned potential took the relaxation's first steps, and DFT finished it. No distortion of lower symmetry was looked for, except any that an order of spins or orbitals brings, so the crystal may be unstable against one.", "The hull is built from a list of measured and predicted phases of these elements, in the same method. Most of those were relaxed by a learned potential and then loosely by DFT, which in a few left the potential's cell as it was.", "In our tests the cohesive energies of 22 transition metals missed by 0.4 eV per atom on average, and a compound carries its elements' errors in proportion.", "The states at the Fermi level are averaged over about 0.1 eV.", "A label such as Fe1 counts that element's sites, in the structure's order.", "The formation energy is relative to ferromagnetic bcc Fe and fcc Al.", "Our list of phases has no other structure of this formula, so none was compared.", "r²SCAN puts the magnetic metals Cr, Fe and Co too low in energy beside many of their compounds, so one that has been made can seem unstable, most of all where that element is among its competing phases. In our tests, the formation energies of CoSb, Co₂P, Zr₂Co, HfCo₂, FeGe, FeSi and Cr₃Si lay about 0.1 to 0.2 eV per atom above measured ones, but those of Pt's alloys with Cr or Fe (CrPt₃, FePt, FePt₃ and Fe₃Pt) lay about as far below.", "r²SCAN can give a metal moments that are too large, or that the real one lacks, and can choose the wrong order."], "values": {"formation_energy_eV_per_atom": -0.207, "energy_above_hull_meV_per_atom": 43, "cohesive_energy_eV_per_atom": 4.21, "band_gap_eV": 0.0, "states_at_fermi_level_per_eV_per_atom": 0.39, "unenhanced_sommerfeld_coefficient_mJ_per_K2_per_mol_of_atoms": 0.92, "density_g_per_cm3": 4.81, "volume_Å3_per_atom": 13.15, "magnetic_order": "antiferromagnetic", "kind_of_order_is_decided_in_this_method": true, "net_moment_μB_per_formula_unit": 0.0, "dimensions_of_bonding": 3, "is_polar": false, "nearest_neighbours_Å": {"Fe–Fe": 2.48, "Fe–Al": 2.53}, "neighbours": {"Fe1": "9 Al (6 at 2.54 and 3 at 2.60 Å) and 3 Fe at 2.69 Å [icosahedron]", "Fe2": "3 Fe (1 at 2.48 and 2 at 2.69 Å) and 10 Al at 2.53 to 2.84 Å", "Al1": "6 Fe (3 at 2.54 and 3 at 2.59 Å) and 6 Al (3 at 2.62 and 3 at 2.63 Å) [icosahedron]", "Al2": "6 Fe at 2.53 to 2.84 Å and 5 Al (1 at 2.62 and 4 at 2.63 Å)"}, "lowest_mixture_of_other_formulas": [{"formula": "Fe3Al4", "space_group": "C2/m", "share_of_atoms": 0.538, "formation_energy_eV_per_atom": -0.251, "structure_is_by_analogy": true}, {"formula": "FeAl2", "space_group": "I4/mmm", "share_of_atoms": 0.462, "formation_energy_eV_per_atom": -0.251, "structure_is_by_analogy": true}], "energy_above_that_mixture_meV_per_atom": 43}, "structure": {"cell": {"a": 8.81}, "sites": [["Fe", "8c", 0.1687, 0.1687, 0.1687], ["Fe", "12e", 0.3592, 0, 0], ["Al", "8c", 0.3945, 0.3945, 0.3945], ["Al", "24g", 0.1893, 0.1893, 0.4619]], "relaxed_in": "r²SCAN", "before_relaxation": {"source": "a calculated one from the Materials Project", "space_group": "I-43m", "cell": {"a": 8.764}, "sites": [["Fe", "8c", 0.1677, 0.1677, 0.1677], ["Fe", "12e", 0.359, 0, 0], ["Al", "8c", 0.3941, 0.3941, 0.3941], ["Al", "24g", 0.189, 0.189, 0.4615]]}}, "notes_on_the_results": {"notes": ["The relaxed crystal is itself among the listed phases, one from the Materials Project, and the Materials Project or the COD lists a sample in its space group."]}, "run_times": {"relaxation_and_ground_state": ["r²SCAN single point, 2 runs (26 atoms): 35 s (6×6×6 k-mesh, light settings) and 43 s (3×3×3 k-mesh, spin-polarised) on 4 vCPUs.", "r²SCAN single point, 48 runs (spin-polarised): from 23 s to 28 min (both of those: 26 atoms, 6×6×6 k-mesh, light settings) on 16 vCPUs, summing to 5.0 h.", "r²SCAN single point, 6 runs (26 atoms, 6×6×6 k-mesh, spin-polarised, light settings): 3.4 to 11 min each on 32 vCPUs, summing to 38 min.", "r²SCAN relaxation, 3 runs (spin-polarised): from 73 s (52 atoms, 54 k-points, 4 steps) to 3.7 min (26 atoms, 5×5×5 k-mesh, 10 steps) on 16 vCPUs (AMD EPYC), summing to 6.5 min.", "r²SCAN single point, with its SCF unconverged, 6 runs (26 atoms, 6×6×6 k-mesh, spin-polarised, light settings): 9.8 to 18 min each on 16 vCPUs, summing to 82 min.", "r²SCAN single point with band energies (52 atoms, 128 k-points, bands at 36 k-points, spin-polarised): 3.7 min on 16 vCPUs (Intel Xeon).", "Together these used 125 vCPU-hours."]}}